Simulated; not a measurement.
{"step": "SiHCl3* → SiCl3* + H*", "covered_by": "(EtCp)*, 3 in the cell, or 1.9 a nm²", "abbreviations": {"EtCp": "ethylcyclopentadienyl, C7H9"}, "face": "CoSi(100)", "about": "Part of a network of reactions for the thermal atomic layer deposition of CoSi on itself. The slab was cut from the crystal at rev-vdW-DF2's lattice (a = 4.419 Å), and is 7.5 Å thick, with its lowest 50% of atoms held and Co and Si outermost. In rev-vdW-DF2 it had the lowest surface energy, by only 1 to 3%, of 29 endings of 6 low-index faces that aren't polar, each in its smallest cell, at chemical potentials midway between those of the film's equilibria with its two neighbouring solids. In rev-vdW-DF2's tests of this slab with Cl, CO and an adatom, a finer k-mesh than the energies' moved an energy of adsorption by up to 0.008 eV (0.5%), a wider cell (where the site was the same) by 0.005 eV (0.3%), and more held layers by 0.01 eV (0.7%), where the percentages are of those energies' mean size. The clean slab has no moment in rev-vdW-DF2, but r²SCAN+rVV10 has a magnetic state that is 20 meV an atom lower, which isn't used.", "method": "Plane-wave PAW DFT in our DFT code. rev-vdW-DF2 made the structures and vibrations, from starts that learned potentials proposed, and r²SCAN+rVV10, optB88-vdW and RPBE are single points on those structures. optB88-vdW is close kin to rev-vdW-DF2, so their agreement shows little. RPBE has no dispersion, so it binds large fragments too weakly, to the slab and to each other. A star marks what is adsorbed. Energies are electronic, with no zero-point energy unless they say so. PET-MAD ran with D3 dispersion. The slab is Co64Si64, with its lowest 64 atoms held, in a cell of 1.56 nm² by 25 Å, with a dipole correction. Its k-mesh is 2×2 shifted for structures and 2×2 shifted for energies, which are extrapolated from a Gaussian smearing of 0.2 eV. Each energy had a search for lower electronic states. rev-vdW-DF2's also tested for a magnet, and the other methods have spin only where it found one. In a bond or a structure the slab's atoms are marked (s) and the layer's (l), and z is from the slab's highest atom under the layer alone. Atoms count as bonded within 1.22 times the sum of their covalent radii plus 0.1 Å, and hollows of different stacking aren't told apart. Wavenumbers are with the slab held still, so by the reduced mass the stretch of a bond to one of its atoms is too low, by up to about half where that atom is much the lighter. The layer is held still too, so the stretch of a heavy atom's bond to one of its light atoms can be several times too low. The layer's copies are spectators, and whatever the equation names is added to them. Every structure has that same count, which stay whole on the slab but are arranged anew, and its energy is taken against the layer alone, as its own search arranged it, which needn't be the lowest way. What is added can squeeze the spectators into the rest of a small cell, which can cost more than on a wide face at this coverage. Only a metal atom that is added, bare or in a complex, may bond to spectators, and not if one of its ligands is their like. Any other bond to one counts as another species, and so as another step. Whether such a layer would form, or last at a process's temperature, isn't tested here. Each reactant and product is at its lowest found, in a cell of its own with the whole layer. But SiHCl3* was sought by landing the free molecule, so a lower form may lie behind a barrier. A path may pass through such a form, and the values still count from the given one.", "the_layer_alone_in_rev-vdW-DF2": {"copies_by_their_bonds": {"C to 1 Co (×2); C to 1 Si": 3}}, "search": "The learned potential PET-MAD began 18 scans and 40 guesses with the bonds half made, tried tops in 160 further arrangements of the spectators, and refined the lowest. DFT tried 3 of its lowest paths, and a lower one may exist. Moves between sites, of the spectators too, are taken to be faster than the step.", "known_errors": ["Against 15 barriers of small molecules on Ru, Rh, Ir and NiAl, derived from measurements (three are those of functionals that match molecular beams, one of them RPBE), the mean absolute error was 0.41 eV (46% of the mean size) in rev-vdW-DF2, 0.50 (55%) in r²SCAN+rVV10, 0.35 (39%) in optB88-vdW and 0.16 (18%) in RPBE. On average rev-vdW-DF2 put the 7 from the gas 0.56 eV (77%) too low, the 5 splittings on the surface 0.29 eV (31%) too low and the 3 recombinations 0.28 eV (22%) too high. In rev-vdW-DF2, 29 differences between them of over 0.2 eV (0.87 on average) were 58% off, and 86% had the right sign. So rev-vdW-DF2 missed our pass mark (0.2 eV and 25%, with differences under 50% off and 85% right in sign). RPBE met it. Trends between faces are barely tested. No measured case had a halogen, a precursor or a large ligand, or was on Mo or a silicide.", "That check is of clean faces. Among spectators only two values were checked, water's binding among O on Ru and CO's barrier to burning among O on Rh (with 0.44 of a layer, against the measured 0.5), and the mean absolute error was 0.18 eV (20% of the mean size) in rev-vdW-DF2, 0.33 (37%) in r²SCAN+rVV10, 0.18 (21%) in optB88-vdW and 0.27 (30%) in RPBE. These are too few for a pass.", "A lower arrangement may exist. A fragment that is no step's reactant has seldom had such a start.", "Of 161 random states and tops on covered faces, a search twice as long from another seed found one lower by over 0.1 eV for 29 (18%), by 1.12 eV at most, and only a higher one for 25. It found one for 1 of the 2 that had none.", "In 14 random cases with no spin in the narrower cells, VASP's r²SCAN+rVV10 gave the saddles' heights over their two ends within 0.008 eV of this program's on average (1.0% of their mean size), and 0.04 eV at worst."], "outcome": "The top is a saddle that was converged on DFT's forces, with a negative curvature along its mode. DFT relaxations from its two sides gave the structures before and after it. Those could stop at 0.05 eV/Å, so either may be a shelf and no true minimum.", "top_above_the_reactants_eV": {"covered": {"rev-vdW-DF2": 0.45, "r²SCAN+rVV10": 0.52, "optB88-vdW": 0.55, "RPBE": 0.8, "range": "0.35 eV, 60% of their mean size (0.10 eV without RPBE)"}, "clean": {"r²SCAN+rVV10": -0.05, "optB88-vdW": 0.15, "RPBE": 0.04}}, "top_above_the_free_molecule_eV": {"covered": {"rev-vdW-DF2": -0.15, "r²SCAN+rVV10": -0.13, "optB88-vdW": -0.2, "RPBE": 1.19, "range": "1.39 eV, 333% of their mean size (0.07 eV without RPBE)", "signs": "differ, but only by RPBE's"}, "clean": {"r²SCAN+rVV10": -1.32, "optB88-vdW": -1.04, "RPBE": 0.04}}, "rise_of_the_top_from_the_clean_face_eV": {"rev-vdW-DF2": 1.03, "r²SCAN+rVV10": 1.18, "optB88-vdW": 0.85, "RPBE": 1.14, "range": "0.33 eV, 31% of their mean size (0.33 eV without RPBE)", "signs": "agree"}, "rates": {"about": "By transition-state theory, at kT/h over the highest in free energy of the top and the two sides, with no tunnelling, diffusion or count of equivalent paths. Where two fragments meet, a constant is per site, and is to be multiplied by both coverages. The adsorbate's atoms vibrate harmonically on a rigid slab, with imaginary modes and those under 50 cm⁻¹ raised to that, which understates the entropy of what is loosely bound. They leave out the layer's own vibrations and the entropy of its arrangements. The products apart have no energy here, so no rise to them is counted.", "°C": [200, 300, 400], "forward": {"rev-vdW-DF2_zero_point_change_to_the_top_eV": -0.11, "rev-vdW-DF2_prefactor_over_the_top_at_300_°C_per_s": "2.2e+12", "log10_rate_constant_per_s": {"rev-vdW-DF2": [8.7, 9.4, 9.9], "r²SCAN+rVV10": [7.9, 8.7, 9.3], "optB88-vdW": [7.6, 8.5, 9.1], "RPBE": [5.0, 6.3, 7.3], "range": [3.7, 3.1, 2.6], "range_without_RPBE": [1.1, 0.9, 0.8]}}, "from_the_gas": {"about": "Of an ideal gas that is trapped at every collision, and then either leaves or takes this step, on 15 sites a nm². It assumes a free way to where the path begins, which may be a ready hole in the layer, so the real chance may be orders of magnitude lower.", "collisions_per_site_and_s_at_10_Pa": [6900.0, 6300.0, 5800.0], "log10_chance_per_collision_if_the_way_in_is_free": {"rev-vdW-DF2": [-2.0, -2.2, -2.3], "r²SCAN+rVV10": [-2.1, -2.3, -2.4], "optB88-vdW": [-1.5, -1.8, -1.9], "RPBE": [-16.2, -13.9, -12.3], "range": [14.7, 12.1, 10.4], "range_without_RPBE": [0.6, 0.5, 0.5]}}}, "in_rev-vdW-DF2": {"apart": {"SiHCl3*": "Cl to 1 Co", "H*": "H to 1 Co"}, "along_the_path": {"before": {"eV_against_the_top_on_the_structures_mesh": -0.36, "parting_Si2–H3_Å": 1.48, "bonded": "Cl to 1 Co"}, "top": {"eV_against_the_top_on_the_structures_mesh": 0.0, "parting_Si2–H3_Å": 1.65, "bonded": "Cl to 1 Co (×2)"}, "after": {"eV_against_the_top_on_the_structures_mesh": -0.23, "parting_Si2–H3_Å": 2.27, "bonded": "Cl to 1 Co (×2); H to 1 Co"}}, "at_the_top": {"bonds_to_the_slab_Å": {"Cl1–Co(s)": [2.42], "Cl5–Co(s)": [2.45]}, "own_bonds_Å": {"Cl1–Si2": 2.16, "Si2–H3": 1.65, "Si2–Cl4": 2.1, "Si2–Cl5": 2.17}, "bader_charge_e": -0.34, "bader_charges_e": {"Cl1": -0.69, "Si2": 2.08, "H3": -0.32, "Cl4": -0.71, "Cl5": -0.69}, "work_function_eV": {"the_layer_alone": 4.06, "with_it": 4.22}, "wavenumbers_cm-1": "443i 47 63 80 98 116 120 171 180 222 419 449 523 773 1149", "to_the_nearest_spectators_Å": ["Si2–H(l) 2.59", "Si2–H(l) 2.90", "Cl1–H(l) 4.21"], "structure_Å": "Cl1 0.00 0.00 2.29; Si2 2.12 -0.32 2.53; H3 2.56 0.14 1.01; Cl4 2.27 -0.01 4.60; Cl5 2.62 -2.42 2.35; Co(s) -0.22 0.33 -0.10; Co(s) 2.87 -2.73 -0.07; H(l) 1.94 2.22 2.10; H(l) 4.94 -0.75 3.09; H(l) -2.01 3.70 2.26"}}, "notes": ["SiHCl3* is bound differently on the clean face (Si to 1 Co; Cl to 1 Co (×2)), so the two faces' values are of unlike states.", "Some of the clean face's values are from a cell of another width.", "On the clean face, the Si–H distance is already 1.96 Å in the minimum before the saddle, which is past what counts as a bond. ", "The two faces' tops are bound in unlike ways, so their difference includes a change of path.", "Where a top lies below the reactants or the products, the barrier is only the rise to the higher of those.", "In RPBE the reactant lies above the free molecule at this structure, so barriers and rates from that state mean little there."], "doubts": ["The barrier to getting through the layer from the gas has no estimate here, and may be what limits this step.", "Some of these results are doubtful; see the notes after them."], "notes_on_the_results": {"doubts": ["On PET-MAD 6 of 56 starts of SiHCl3* broke up, so it may split where it reaches the slab, as most of those starts put it in a ready hole in the layer. Its state is only the lowest that stayed whole.", "SiHCl3* on the clean face has a pose 0.54 eV lower in rev-vdW-DF2 that counts as broken, though its Si–H distance is only 1.91 Å, so its energy depends on where a bond is taken to end.", "In rev-vdW-DF2 4 of 5 starts of SiHCl3* on the clean face didn't stay as they were. The lowest of those became SiCl3* + H*, 0.54 eV below the given state, which may be short-lived.", "On PET-MAD 16 of 112 starts of SiHCl3* on the clean face broke up, so it may split as it lands. Its state is only the lowest that stayed whole."]}, "run_times": ["a search for a fragment's layers with the learned potential PET-MAD (288 atoms): 15,707 s on 16 vCPUs (AMD EPYC).", "anneals by molecular dynamics, and relaxations with a learned potential, and not DFT (176 atoms): 137 s on one shared H100.", "relaxations with a learned potential, and not DFT (176 atoms): 2 s on one shared H100.", "rev-vdW-DF2 relaxation of a slab in our DFT code, 4 runs (176 atoms): 297 to 622 s each on 16 vCPUs (AMD EPYC).", "rev-vdW-DF2 single point on a slab in our DFT code, with a search for lower electronic states, 4 runs (176 to 181 atoms): 99 to 3,667 s each on 16 vCPUs (AMD EPYC, Intel Xeon).", "a search for a fragment's poses with the learned potential PET-MAD (133 atoms): 1,006 s on 16 vCPUs (AMD EPYC).", "a search for a step's saddles with the learned potential PET-MAD, 2 runs (133 to 181 atoms): 3,218 to 4,953 s each on 16 vCPUs (AMD EPYC).", "a search for a fragment's poses among spectators with the learned potential PET-MAD (181 atoms): 1,113 s on 16 vCPUs (Intel Xeon).", "rev-vdW-DF2 search for a saddle and its ends in our DFT code, with the learned potential PET-MAD choosing the steps (181 atoms): 4,008 s on 16 vCPUs (Intel Xeon).", "r²SCAN+rVV10 single point on a slab in our DFT code, with a search for lower electronic states, 2 runs (176 to 181 atoms): 240 to 273 s each on 16 vCPUs (AMD EPYC).", "optB88-vdW single point on a slab in our DFT code, with a search for lower electronic states, 2 runs (176 to 181 atoms): 86 to 111 s each on 16 vCPUs (Intel Xeon).", "RPBE single point on a slab in our DFT code, with a search for lower electronic states, 2 runs (176 to 181 atoms): 51 to 67 s each on 16 vCPUs (AMD EPYC, Intel Xeon).", "rev-vdW-DF2 force constants of an adsorbate by finite differences in our DFT code (181 atoms): 1,779 s on 16 vCPUs (Intel Xeon)."]}